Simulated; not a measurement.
{"formula": "BaCuV2O7", "space_group": "Pnma", "property": "orbital make-up of the electronic states", "method": {"name": "r²SCAN+U (U = 3 eV on Cu and 1 eV on V), with Löwdin's projections of the states", "program": "our DFT code", "known_error": "In our tests on eleven compounds of Cr to Ni, VASP's U, which acts on other orbitals than our DFT code's, gave the d states 1 to 9 points more of the valence edge, in one made the lowest empty state another band's, and moved the d states' centre up by up to 0.4 eV and the anion's p down by up to 0.6 in the five where those were compared, while another choice of orbitals often changes a share by 10 to 60% of itself."}, "notes": ["Our DFT code projects the states on free atoms' orbitals, made orthogonal by Löwdin's method, and our own script averages over energy, so counts and shares are approximate.", "A shell's centre is the mean energy of the middle 80% of its filled states, over all its element's atoms, and its marks are the means around their 10% and 90% points. Its count includes its share of the bonds, so a formally empty shell has one too.", "What a shell has below the lowest energy that is counted, as in the 2s bands of N, O and F, is left out, so its count can be short.", "Energies are from the valence-band top, and states are counted down to −12 eV, or −17 for Ba 5p. A shell may have gaps between its marks, so its centre is a mean and needn't be a level. Weight in a distant band can pull a mark far out, and the centre too.", "The U lowers the filled states of the shell that it acts on and raises the empty ones, so these figures depend on its size.", "The shares of the highest filled and the lowest empty state are means over any states that are degenerate with them. Those within 0.3 eV can differ, since a flatter band nearby can outweigh that state.", "The rest of the states lies in shells that aren't named, such as most elements' outer s, or in no orbital, as between the atoms. Most metals' empty p shells aren't projected on, so their neighbours' counts and shares take in part of that weight.", "The empty d shell of Ba is projected on for the shares, and not for the counts.", "The d shell of Ba is wide enough to take in part of the neighbours' states, so its weight in the filled states can be too high.", "These states are calculated without spin–orbit coupling, which would split Ba 5p.", "The remaining notes are on the crystal's structure and ground state.", "In our tests on ten oxides and oxychlorides of divalent Cu, the gap in r²SCAN with a U missed measured ones by 0.4 eV on average, and was from 1.0 too narrow to 0.4 too wide.", "r²SCAN+U can choose the wrong magnetic order, or give one to a crystal that really has none."], "caution": "The crystal's structure or ground state is in some doubt; see the notes after the results.", "values": {"filled_shells": {"Ba 5p": {"electrons_per_atom": 5.9, "centre_eV": -10.42, "lower_mark_eV": -10.6, "upper_mark_eV": -9.5}, "Cu 3d": {"electrons_per_atom": 9.1, "centre_eV": -3.13, "lower_mark_eV": -5.0, "upper_mark_eV": -0.9}, "V 3d": {"electrons_per_atom": 2.9, "centre_eV": -3.27, "lower_mark_eV": -4.7, "upper_mark_eV": -1.6}, "O 2p": {"electrons_per_atom": 4.9, "centre_eV": -2.44, "lower_mark_eV": -4.5, "upper_mark_eV": -0.8}}, "shares_within_0.3_eV_of_the_valence_band_top_percent": {"O 2p": 70, "Cu 3d": 23, "V 3d": 3, "Ba 5d": 1, "the rest": 4}, "shares_within_0.3_eV_of_the_conduction_band_bottom_percent": {"Cu 3d": 61, "O 2p": 21, "V 3d": 13, "Ba 5d": 1, "the rest": 5}, "shares_of_the_highest_filled_state_percent": {"O 2p": 82, "Cu 3d": 14, "V 3d": 2, "the rest": 2}, "shares_of_the_lowest_empty_state_percent": {"Cu 3d": 57, "O 2p": 20, "V 3d": 19, "the rest": 4}, "other_spins_edge_below_the_valence_band_top_eV": 0.2, "other_spins_edge_above_the_conduction_band_bottom_eV": 0.96, "top_and_bottom_have_opposite_spins": true}, "structure": {"cell": {"a": 15.082, "b": 5.509, "c": 7.491}, "sites": [["Ba", "4c", 0.2007, 0.25, 0.117], ["Cu", "4c", 0.1326, 0.25, 0.6142], ["V", "4c", 0.3936, 0.25, 0.8569], ["V", "4c", 0.4097, 0.25, 0.3867], ["O", "4c", 0.0173, 0.25, 0.1389], ["O", "4c", 0.3739, 0.25, 0.6189], ["O", "4c", 0.4958, 0.25, 0.92], ["O", "8d", 0.1419, 0.5002, 0.7985], ["O", "8d", 0.1628, 0.5003, 0.4366]], "relaxed_in": "r²SCAN+U (U = 3 eV on Cu and 1 eV on V)", "starting_structure": "a measured one from the Crystallography Open Database"}, "ground_state": {"method": "r²SCAN+U", "program": "our DFT code", "energy_above_hull_meV_per_atom": 0, "magnetic_order": "ferromagnetic", "kind_of_order_is_decided_in_this_method": false}, "notes_on_the_results": {"notes": ["The highest energy at which Ba 5p holds most of the states is −10.22 eV, and the next band begins 4.35 eV above that.", "The remaining notes are on the crystal's structure and ground state.", "The magnetic order is undecided, since the lowest states are too close to rank with confidence.", "The electrons with a U may settle in several states, and this is the lowest that a search found in this cell."]}, "run_times": {"this_property": ["Our DFT code, r²SCAN+U single point with density of states, 2 runs (44 atoms, 60 k-points, 320-point k-mesh for the density of states, spin-polarised): 4.5 to 5.3 min each on 16 vCPUs (AMD EPYC).", "Of these, the runs added for the analysis of the shells (methods run: r²SCAN+U) used 86 vCPU-minutes.", "Of these, the runs added for the analysis of the band edges (methods run: r²SCAN+U) used 72 vCPU-minutes.", "A calculation may also rest on runs that weren't added for it."]}}